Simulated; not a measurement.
{"material": "amorphous SiZnO₃ on InGaAs₂", "family": "amorphous insulators on silicon, germanium and other cubic channels", "design": {"channel": "InGaAs2", "host": "Si", "guest": "Zn", "share": 0.5, "nitrogen": 0}, "what": "one periodic stack of amorphous SiZnO₃ and InGaAs₂(001), with two interfaces", "formula": "Ga24In24Zn34As40O114Si34", "method": "A stack is periodic, with two abrupt interfaces on InGaAs₂(001), and has no native oxide, interlayer, hydrogen or fixed charge. Both of the channel's faces end in Ga and In. The insulator has just enough extra anions to take the electrons of the faces' cut bonds. The channel is an unstrained, ordered cell of eight atoms, and not a random alloy. The insulator was melted and quenched between the faces by the learned potential PET-MAD, with every mass set to 25 u, under restraints that keep the channel whole, its back bonds free of anions, the anions apart and the film unpolarised. Then r²SCAN relaxed it for up to about eight steps at one k-point, with the channel's inner planes held, and lined up the two sides by the potentials at their atoms. The insulator's edges are medians over 6 cells of the glass alone, which PET-MAD quenched and r²SCAN relaxed. They are from PBE0 with 1/ε∞ of exact exchange, in one snapshot of PET-MAD's zero-point and 300 K vibrations. The channel's edges are HSE06's at r²SCAN's lattice, with the valence edge raised as spin–orbit coupling raises r²SCAN's. The code is our DFT code, but for the channel's lattice and spin–orbit shift and the glass's ε∞, which are VASP's.", "check_against_measurements": {"summary": "This method failed its check, against internal photoemission from one group on 12 channels and photoemission from seven groups on silicon. Between channels, a change in the insulator's conduction edge over the channel's valence edge was 0.68 eV off (root mean square), where 0.5 was allowed and predicting no change gives 0.70. A change of insulator was 0.69 eV off for electrons, against 0.64, and 0.87 for holes, against 0.92. Without silica, both were about twice as far off as predicting no change. Against internal photoemission, the conduction edges of insulators other than silica lay 0.5 eV too low on silicon, on average, and 0.5 eV too high on germanium. Barriers for holes were 0.7 eV too high on average, and Al₂O₃'s and HfO₂'s on silicon 0.9 to 2.3 eV too high. Nine of the alloy channels weren't compared, SiGe among them. The channel's gap, which the barrier for electrons subtracts, is unchecked, as are the density, the permittivity and the bonds.", "properties": {}}, "caveats": ["The potential feels no long-range field, and it sets where the ions near the interface end up, and so the interface's dipole. Melting eight pairs again in r²SCAN moved their mean barriers by up to 0.7 eV, and the standard errors leave that out.", "A stack has a gap if r²SCAN gives it over 0.3 eV at its one k-point. The others are averaged in, and the mean is unsound if they are the majority.", "By our own rule, a cell is partly crystallised if its cations' strongest Bragg peak is over half a perfect crystal's. Glassy ones have 0.15 to 0.4 of it, and some lie between.", "The hybrid's gaps of these glasses can miss those of real films by about 2 eV either way. Silica's is 9.9 eV against a measured 8.9 (Afanas'ev and Stesmans, 2000)."], "this_stack": {"electron_barrier_ev": 2.04, "hole_barrier_ev": 3.845, "r2scan_gap_at_one_k_point_ev": 1.288}, "mean_of_all_stacks": {"electron_barrier_ev": 2.108, "hole_barrier_ev": 3.777, "percent_with_a_gap": 100.0}, "partly_crystallised": false, "strongest_bragg_peak_of_the_cations": 0.23, "mean_atom_of_the_channel_faces": {"bonds_to_insulator_anions": 2.312, "bonds_to_insulator_cations": 0.312, "bonds_along_the_face": 0.0, "share_with_under_four_bonds": 0.062}, "largest_force_left_ev_angstrom": 0.156, "quench_ps": 15.3, "structure_from_learned_potential": {"lattice_angstrom": [[11.782, 0.0, 0.0], [0.0, 11.782, 0.0], [0.0, 0.0, 33.377]], "sites_fractional": [["Ga", 0.0153, 0.0069, 0.4354], ["In", 0.2361, 0.2288, 0.4457], ["Ga", 0.0189, 0.5439, 0.4333], ["In", 0.2521, 0.7358, 0.4401], ["Ga", 0.456, 0.9544, 0.4468], ["In", 0.7461, 0.2601, 0.4351], ["Ga", 0.5091, 0.5189, 0.4367], ["In", 0.6808, 0.7806, 0.4613], ["As", 0.1113, 0.3725, 0.3991], ["As", 0.3838, 0.1183, 0.4029], ["As", 0.1221, 0.8688, 0.396], ["As", 0.3809, 0.6207, 0.3929], ["As", 0.6126, 0.3836, 0.3931], ["As", 0.8838, 0.1228, 0.395], ["As", 0.5967, 0.8737, 0.3978], ["As", 0.8701, 0.6559, 0.4026], ["Ga", 0.9998, 0.2494, 0.3528], ["In", 0.2522, 0.0019, 0.3534], ["Ga", 0.9958, 0.7499, 0.3535], ["In", 0.2433, 0.4906, 0.3525], ["Ga", 0.5004, 0.2492, 0.3536], ["In", 0.746, 0.9961, 0.3542], ["Ga", 0.4962, 0.7461, 0.3515], ["In", 0.7597, 0.5115, 0.3545], ["As", 0.1151, 0.125, 0.3089], ["As", 0.385, 0.375, 0.3089], ["As", 0.1151, 0.625, 0.3089], ["As", 0.385, 0.875, 0.3089], ["As", 0.6151, 0.125, 0.3089], ["As", 0.885, 0.375, 0.3089], ["As", 0.6151, 0.625, 0.3089], ["As", 0.885, 0.875, 0.3089], ["Ga", 0.0, 0.0, 0.2647], ["In", 0.25, 0.25, 0.2647], ["Ga", 0.0, 0.5, 0.2647], ["In", 0.25, 0.75, 0.2647], ["Ga", 0.5, 0.0, 0.2647], ["In", 0.75, 0.25, 0.2647], ["Ga", 0.5, 0.5, 0.2647], ["In", 0.75, 0.75, 0.2647], ["As", 0.1151, 0.375, 0.2206], ["As", 0.385, 0.125, 0.2206], ["As", 0.1151, 0.875, 0.2206], ["As", 0.385, 0.625, 0.2206], ["As", 0.6151, 0.375, 0.2206], ["As", 0.885, 0.125, 0.2206], ["As", 0.6151, 0.875, 0.2206], ["As", 0.885, 0.625, 0.2206], ["Ga", 0.0, 0.25, 0.1765], ["In", 0.25, 0.0, 0.1765], ["Ga", 0.0, 0.75, 0.1765], ["In", 0.25, 0.5, 0.1765], ["Ga", 0.5, 0.25, 0.1765], ["In", 0.75, 0.0, 0.1765], ["Ga", 0.5, 0.75, 0.1765], ["In", 0.75, 0.5, 0.1765], ["As", 0.1151, 0.125, 0.1324], ["As", 0.385, 0.375, 0.1324], ["As", 0.1151, 0.625, 0.1324], ["As", 0.385, 0.875, 0.1324], ["As", 0.6151, 0.125, 0.1324], ["As", 0.885, 0.375, 0.1324], ["As", 0.6151, 0.625, 0.1324], ["As", 0.885, 0.875, 0.1324], ["Ga", 0.003, 0.0011, 0.086], ["In", 0.2521, 0.251, 0.085], ["Ga", 0.999, 0.5073, 0.0907], ["In", 0.2393, 0.7627, 0.0856], ["Ga", 0.5014, 0.9975, 0.0882], ["In", 0.7511, 0.245, 0.0875], ["Ga", 0.4981, 0.4997, 0.0873], ["In", 0.748, 0.7513, 0.0878], ["As", 0.1152, 0.3953, 0.0449], ["As", 0.3868, 0.116, 0.0413], ["As", 0.1175, 0.8963, 0.0368], ["As", 0.375, 0.6266, 0.0453], ["As", 0.6236, 0.3807, 0.0455], ["As", 0.8817, 0.1184, 0.0414], ["As", 0.6266, 0.8884, 0.0456], ["As", 0.8899, 0.631, 0.0469], ["Ga", 0.9727, 0.281, 0.0074], ["In", 0.2787, 0.0111, 0.9801], ["Ga", 0.9739, 0.7758, 0.9983], ["In", 0.1963, 0.5638, 0.9988], ["Ga", 0.5302, 0.231, 0.0057], ["In", 0.7499, 0.0021, 0.9872], ["Ga", 0.5129, 0.7457, 0.0097], ["In", 0.8165, 0.4495, 0.0088], ["Si", 0.5406, 0.1707, 0.7093], ["Si", 0.3758, 0.3909, 0.6531], ["O", 0.2004, 0.3521, 0.7549], ["O", 0.3199, 0.267, 0.6567], ["O", 0.7266, 0.0007, 0.6642], ["O", 0.021, 0.7138, 0.5536], ["O", 0.0059, 0.4178, 0.8402], ["Zn", 0.83, 0.4999, 0.5804], ["Zn", 0.4458, 0.7582, 0.5224], ["O", 0.0167, 0.6741, 0.6827], ["Si", 0.7693, 0.9228, 0.8361], ["Zn", 0.7543, 0.6297, 0.7206], ["O", 0.1357, 0.2762, 0.8874], ["O", 0.4933, 0.381, 0.6249], ["O", 0.6943, 0.4534, 0.6121], ["Zn", 0.863, 0.993, 0.5188], ["O", 0.2987, 0.0543, 0.7761], ["Si", 0.1313, 0.9516, 0.894], ["Si", 0.4292, 0.798, 0.8506], ["O", 0.4222, 0.0205, 0.9362], ["Zn", 0.2522, 0.1332, 0.8245], ["O", 0.8773, 0.041, 0.7193], ["O", 0.243, 0.1628, 0.9436], ["Zn", 0.361, 0.1206, 0.6386], ["O", 0.5723, 0.3542, 0.7945], ["O", 0.3154, 0.1904, 0.508], ["Si", 0.9813, 0.7983, 0.6671], ["Zn", 0.9696, 0.5187, 0.6627], ["Zn", 0.4372, 0.3743, 0.7553], ["O", 0.4583, 0.2994, 0.9636], ["O", 0.8313, 0.8339, 0.5534], ["O", 0.7854, 0.4088, 0.7748], ["O", 0.4883, 0.9411, 0.7566], ["O", 0.9411, 0.6426, 0.8307], ["Si", 0.8977, 0.4303, 0.7485], ["Si", 0.4168, 0.4775, 0.5263], ["O", 0.2762, 0.6011, 0.9426], ["Zn", 0.3932, 0.0657, 0.5311], ["Si", 0.864, 0.4024, 0.4939], ["Si", 0.939, 0.2606, 0.6434], ["Zn", 0.3071, 0.5509, 0.8372], ["Zn", 0.049, 0.1059, 0.5852], ["O", 0.0779, 0.8984, 0.6784], ["O", 0.8181, 0.0381, 0.855], ["Si", 0.7212, 0.7446, 0.5571], ["O", 0.3849, 0.5052, 0.7887], ["O", 0.1519, 0.5837, 0.8097], ["O", 0.3946, 0.0276, 0.5909], ["Zn", 0.3489, 0.1194, 0.8986], ["Si", 0.5089, 0.3749, 0.9281], ["Zn", 0.8128, 0.22, 0.5554], ["O", 0.8963, 0.2831, 0.4719], ["O", 0.1534, 0.3285, 0.4999], ["O", 0.4177, 0.4432, 0.6968], ["Zn", 0.024, 0.2089, 0.4962], ["Si", 0.9179, 0.7443, 0.7956], ["O", 0.6358, 0.1517, 0.4611], ["O", 0.025, 0.9419, 0.5652], ["O", 0.9814, 0.9328, 0.4826], ["O", 0.4325, 0.8327, 0.9731], ["Zn", 0.5749, 0.9527, 0.6573], ["O", 0.8623, 0.2753, 0.6833], ["O", 0.0119, 0.1414, 0.6409], ["O", 0.8357, 0.2608, 0.6105], ["O", 0.6456, 0.1524, 0.9807], ["Si", 0.4938, 0.9017, 0.9366], ["Si", 0.9609, 0.8244, 0.5735], ["O", 0.733, 0.9489, 0.4804], ["Si", 0.6692, 0.5839, 0.9514], ["O", 0.2102, 0.498, 0.8767], ["Si", 0.0239, 0.538, 0.8172], ["O", 0.6907, 0.7449, 0.6044], ["O", 0.4319, 0.2214, 0.7332], ["O", 0.5295, 0.7308, 0.8268], ["O", 0.1777, 0.239, 0.5741], ["O", 0.6653, 0.9667, 0.8069], ["O", 0.2523, 0.0396, 0.6782], ["O", 0.4044, 0.4364, 0.9043], ["Zn", 0.6773, 0.1917, 0.9264], ["Si", 0.1564, 0.2667, 0.9361], ["O", 0.2958, 0.8296, 0.7655], ["O", 0.1154, 0.1056, 0.4635], ["Zn", 0.3148, 0.6371, 0.5941], ["O", 0.2556, 0.9599, 0.5387], ["Si", 0.7932, 0.9431, 0.7006], ["Zn", 0.2356, 0.5058, 0.7609], ["Si", 0.5949, 0.7068, 0.6367], ["O", 0.934, 0.2164, 0.8676], ["Zn", 0.7168, 0.3235, 0.6484], ["O", 0.9505, 0.1352, 0.5399], ["O", 0.517, 0.0057, 0.4982], ["O", 0.2154, 0.3906, 0.9476], ["O", 0.4397, 0.4484, 0.4801], ["O", 0.118, 0.1567, 0.734], ["O", 0.1006, 0.2304, 0.8113], ["Si", 0.3131, 0.742, 0.7273], ["O", 0.0082, 0.0163, 0.8982], ["O", 0.1646, 0.6675, 0.612], ["O", 0.1459, 0.6039, 0.4612], ["O", 0.4696, 0.8311, 0.8951], ["O", 0.8576, 0.8517, 0.9699], ["O", 0.6686, 0.67, 0.9141], ["Si", 0.0423, 0.2886, 0.8526], ["O", 0.2155, 0.0324, 0.8689], ["O", 0.7582, 0.616, 0.5448], ["Zn", 0.4953, 0.6334, 0.7831], ["O", 0.9612, 0.4959, 0.4839], ["O", 0.8698, 0.8641, 0.8107], ["O", 0.494, 0.0848, 0.6751], ["Zn", 0.1139, 0.9563, 0.5135], ["O", 0.4398, 0.6923, 0.7304], ["O", 0.8676, 0.8315, 0.6911], ["Si", 0.5631, 0.4764, 0.6007], ["O", 0.3718, 0.6039, 0.5361], ["O", 0.1149, 0.5021, 0.5621], ["O", 0.6181, 0.5434, 0.7527], ["O", 0.8181, 0.1124, 0.9279], ["O", 0.6218, 0.6516, 0.9902], ["O", 0.6297, 0.9216, 0.9434], ["O", 0.9918, 0.5172, 0.7689], ["O", 0.7405, 0.4284, 0.475], ["O", 0.5183, 0.6038, 0.6142], ["Zn", 0.1639, 0.3859, 0.6074], ["O", 0.0481, 0.7738, 0.7809], ["Zn", 0.5175, 0.569, 0.7024], ["O", 0.5917, 0.6243, 0.4665], ["O", 0.8422, 0.6924, 0.7609], ["O", 0.5164, 0.8109, 0.6481], ["O", 0.027, 0.3686, 0.6413], ["O", 0.04, 0.2486, 0.9597], ["Zn", 0.0589, 0.6681, 0.7376], ["Zn", 0.7499, 0.8101, 0.9267], ["Si", 0.3693, 0.9389, 0.7816], ["Si", 0.0667, 0.6145, 0.5852], ["Zn", 0.7758, 0.1721, 0.7139], ["O", 0.6211, 0.7802, 0.5259], ["Zn", 0.1633, 0.7572, 0.8247], ["O", 0.3754, 0.7971, 0.574], ["O", 0.9506, 0.5726, 0.6086], ["O", 0.221, 0.9065, 0.6176], ["O", 0.5802, 0.2916, 0.8965], ["Si", 0.6201, 0.9744, 0.7619], ["O", 0.9687, 0.3118, 0.7517], ["O", 0.2207, 0.6409, 0.7302], ["Zn", 0.5108, 0.2858, 0.8418], ["O", 0.6278, 0.1049, 0.7428], ["O", 0.949, 0.8074, 0.6209], ["O", 0.5424, 0.466, 0.5513], ["O", 0.1857, 0.9155, 0.9379], ["O", 0.3797, 0.8316, 0.4719], ["Zn", 0.661, 0.5343, 0.508], ["O", 0.2874, 0.8141, 0.6868], ["Si", 0.2774, 0.4824, 0.9171], ["O", 0.7965, 0.5388, 0.9579], ["Si", 0.3117, 0.9161, 0.5813], ["Si", 0.0963, 0.2671, 0.7618], ["O", 0.6714, 0.5326, 0.83], ["O", 0.5908, 0.4727, 0.9436], ["O", 0.6338, 0.2607, 0.6927], ["O", 0.2922, 0.4747, 0.628], ["O", 0.6988, 0.8972, 0.7332], ["Si", 0.8985, 0.0951, 0.8888], ["O", 0.3306, 0.3853, 0.546], ["O", 0.38, 0.202, 0.8511], ["O", 0.0835, 0.686, 0.9725], ["Zn", 0.6669, 0.6736, 0.8567], ["Zn", 0.0277, 0.0737, 0.6956], ["Si", 0.6635, 0.4608, 0.7903], ["O", 0.7148, 0.0997, 0.5347], ["O", 0.6479, 0.6408, 0.6759], ["Zn", 0.1219, 0.501, 0.506], ["Si", 0.215, 0.9131, 0.6659], ["O", 0.8643, 0.4938, 0.7069], ["O", 0.1177, 0.8211, 0.8764], ["O", 0.7308, 0.8301, 0.8681], ["Zn", 0.2846, 0.1424, 0.7242], ["O", 0.3175, 0.7173, 0.8472], ["Zn", 0.175, 0.7406, 0.9274], ["Si", 0.2446, 0.2819, 0.5343], ["O", 0.852, 0.3808, 0.5416], ["O", 0.3991, 0.9178, 0.8281], ["Si", 0.651, 0.0558, 0.4943]]}, "structure_after_r2scan": {"lattice_angstrom": [[11.782, 0.0, 0.0], [0.0, 11.782, 0.0], [0.0, 0.0, 33.377]], "sites_fractional": [["Ga", 0.0219, 0.0045, 0.4344], ["In", 0.2434, 0.2264, 0.4445], ["Ga", 0.0255, 0.5415, 0.434], ["In", 0.2586, 0.7342, 0.4407], ["Ga", 0.467, 0.9472, 0.4468], ["In", 0.7529, 0.2563, 0.4351], ["Ga", 0.5162, 0.517, 0.4358], ["In", 0.7014, 0.7716, 0.4579], ["As", 0.1136, 0.3702, 0.3993], ["As", 0.3933, 0.116, 0.4033], ["As", 0.1283, 0.8663, 0.3958], ["As", 0.3852, 0.6192, 0.3929], ["As", 0.617, 0.3791, 0.3933], ["As", 0.8883, 0.1206, 0.3948], ["As", 0.603, 0.8685, 0.3973], ["As", 0.8749, 0.6549, 0.4039], ["Ga", 0.0006, 0.25, 0.3525], ["In", 0.2562, 0.0047, 0.3538], ["Ga", 0.9981, 0.7514, 0.3535], ["In", 0.2442, 0.491, 0.3527], ["Ga", 0.5015, 0.2493, 0.3532], ["In", 0.7463, 0.9962, 0.3543], ["Ga", 0.4971, 0.7465, 0.3512], ["In", 0.7597, 0.5117, 0.3549], ["As", 0.1151, 0.125, 0.3089], ["As", 0.385, 0.375, 0.3089], ["As", 0.1151, 0.625, 0.3089], ["As", 0.385, 0.875, 0.3089], ["As", 0.6151, 0.125, 0.3089], ["As", 0.885, 0.375, 0.3089], ["As", 0.6151, 0.625, 0.3089], ["As", 0.885, 0.875, 0.3089], ["Ga", 0.0, 0.0, 0.2647], ["In", 0.25, 0.25, 0.2647], ["Ga", 0.0, 0.5, 0.2647], ["In", 0.25, 0.75, 0.2647], ["Ga", 0.5, 0.0, 0.2647], ["In", 0.75, 0.25, 0.2647], ["Ga", 0.5, 0.5, 0.2647], ["In", 0.75, 0.75, 0.2647], ["As", 0.1151, 0.375, 0.2206], ["As", 0.385, 0.125, 0.2206], ["As", 0.1151, 0.875, 0.2206], ["As", 0.385, 0.625, 0.2206], ["As", 0.6151, 0.375, 0.2206], ["As", 0.885, 0.125, 0.2206], ["As", 0.6151, 0.875, 0.2206], ["As", 0.885, 0.625, 0.2206], ["Ga", 0.0, 0.25, 0.1765], ["In", 0.25, 0.0, 0.1765], ["Ga", 0.0, 0.75, 0.1765], ["In", 0.25, 0.5, 0.1765], ["Ga", 0.5, 0.25, 0.1765], ["In", 0.75, 0.0, 0.1765], ["Ga", 0.5, 0.75, 0.1765], ["In", 0.75, 0.5, 0.1765], ["As", 0.1151, 0.125, 0.1324], ["As", 0.385, 0.375, 0.1324], ["As", 0.1151, 0.625, 0.1324], ["As", 0.385, 0.875, 0.1324], ["As", 0.6151, 0.125, 0.1324], ["As", 0.885, 0.375, 0.1324], ["As", 0.6151, 0.625, 0.1324], ["As", 0.885, 0.875, 0.1324], ["Ga", 0.0043, 0.9996, 0.0863], ["In", 0.2551, 0.247, 0.0855], ["Ga", 0.9989, 0.5033, 0.0904], ["In", 0.2425, 0.761, 0.0856], ["Ga", 0.5024, 0.996, 0.087], ["In", 0.7554, 0.2433, 0.089], ["Ga", 0.4926, 0.5013, 0.0898], ["In", 0.7495, 0.7546, 0.0891], ["As", 0.1168, 0.3924, 0.0435], ["As", 0.3875, 0.114, 0.0394], ["As", 0.1213, 0.8968, 0.0364], ["As", 0.3768, 0.6225, 0.0446], ["As", 0.6094, 0.3691, 0.0512], ["As", 0.8771, 0.1129, 0.0404], ["As", 0.6283, 0.8837, 0.0434], ["As", 0.8983, 0.6401, 0.0471], ["Ga", 0.0042, 0.2475, 0.0104], ["In", 0.2805, 0.0033, 0.9787], ["Ga", 0.9821, 0.7807, 0.996], ["In", 0.1998, 0.5619, 0.9982], ["Ga", 0.5295, 0.2288, 0.0037], ["In", 0.7476, 0.9988, 0.9837], ["Ga", 0.5195, 0.7341, 0.0084], ["In", 0.7468, 0.5096, 0.0201], ["Si", 0.5493, 0.1605, 0.7079], ["Si", 0.3876, 0.3808, 0.6521], ["O", 0.2106, 0.3399, 0.7538], ["O", 0.3325, 0.2565, 0.6555], ["O", 0.7403, 0.9992, 0.6658], ["O", 0.0363, 0.7038, 0.5522], ["O", 0.0105, 0.404, 0.8369], ["Zn", 0.8416, 0.4921, 0.5789], ["Zn", 0.4613, 0.7522, 0.5213], ["O", 0.0242, 0.6619, 0.6818], ["Si", 0.7729, 0.9112, 0.835], ["Zn", 0.7652, 0.6171, 0.7195], ["O", 0.1378, 0.265, 0.8857], ["O", 0.5054, 0.3737, 0.624], ["O", 0.7068, 0.4459, 0.6112], ["Zn", 0.8748, 0.9858, 0.5179], ["O", 0.3074, 0.0381, 0.7745], ["Si", 0.1315, 0.9406, 0.8931], ["Si", 0.4343, 0.7808, 0.8498], ["O", 0.4241, 0.0055, 0.9347], ["Zn", 0.2559, 0.1167, 0.8224], ["O", 0.8924, 0.0236, 0.7195], ["O", 0.252, 0.1563, 0.9417], ["Zn", 0.3703, 0.1101, 0.6372], ["O", 0.5791, 0.3426, 0.7936], ["O", 0.3267, 0.1824, 0.5073], ["Si", 0.9916, 0.7856, 0.6651], ["Zn", 0.9786, 0.5071, 0.6615], ["Zn", 0.4447, 0.3623, 0.7543], ["O", 0.4668, 0.317, 0.9646], ["O", 0.8456, 0.8233, 0.5518], ["O", 0.7924, 0.393, 0.7727], ["O", 0.4967, 0.9254, 0.7549], ["O", 0.949, 0.6309, 0.8288], ["Si", 0.9044, 0.4154, 0.7463], ["Si", 0.4289, 0.4698, 0.5258], ["O", 0.2774, 0.589, 0.9415], ["Zn", 0.4048, 0.0586, 0.53], ["Si", 0.8748, 0.3958, 0.4936], ["Si", 0.9508, 0.2495, 0.6428], ["Zn", 0.306, 0.5355, 0.8369], ["Zn", 0.0612, 0.096, 0.5842], ["O", 0.0883, 0.8845, 0.6775], ["O", 0.8207, 0.0257, 0.8545], ["Si", 0.7345, 0.7357, 0.5559], ["O", 0.3891, 0.4904, 0.7888], ["O", 0.1574, 0.5707, 0.8061], ["O", 0.4037, 0.0193, 0.5898], ["Zn", 0.3521, 0.103, 0.896], ["Si", 0.4987, 0.3757, 0.9232], ["Zn", 0.8245, 0.2106, 0.5549], ["O", 0.9084, 0.2784, 0.4709], ["O", 0.1667, 0.3231, 0.4994], ["O", 0.4296, 0.4311, 0.6962], ["Zn", 0.0351, 0.2056, 0.4958], ["Si", 0.9254, 0.7342, 0.7946], ["O", 0.6474, 0.1484, 0.4635], ["O", 0.0373, 0.9339, 0.5632], ["O", 0.9912, 0.9277, 0.4813], ["O", 0.4387, 0.8165, 0.9714], ["Zn", 0.5892, 0.9458, 0.6562], ["O", 0.8749, 0.2604, 0.6831], ["O", 0.0235, 0.1302, 0.64], ["O", 0.8465, 0.2514, 0.6103], ["O", 0.6451, 0.1514, 0.9786], ["Si", 0.4976, 0.8878, 0.935], ["Si", 0.9755, 0.8152, 0.5713], ["O", 0.7441, 0.9414, 0.4794], ["Si", 0.6666, 0.5605, 0.9451], ["O", 0.1959, 0.5011, 0.8762], ["Si", 0.0294, 0.5249, 0.8146], ["O", 0.7071, 0.7339, 0.6036], ["O", 0.4408, 0.2093, 0.7323], ["O", 0.5341, 0.7099, 0.8271], ["O", 0.1902, 0.2309, 0.5734], ["O", 0.6715, 0.9553, 0.805], ["O", 0.2617, 0.0269, 0.677], ["O", 0.3817, 0.4087, 0.8992], ["Zn", 0.6841, 0.2016, 0.9261], ["Si", 0.1588, 0.2545, 0.9342], ["O", 0.3041, 0.8146, 0.7633], ["O", 0.1252, 0.1005, 0.463], ["Zn", 0.3247, 0.6307, 0.5918], ["O", 0.2658, 0.9528, 0.5373], ["Si", 0.8063, 0.9293, 0.7006], ["Zn", 0.2443, 0.4943, 0.7584], ["Si", 0.6099, 0.6975, 0.6356], ["O", 0.9373, 0.2045, 0.8652], ["Zn", 0.7289, 0.318, 0.6481], ["O", 0.9637, 0.129, 0.5392], ["O", 0.5292, 0.9976, 0.4981], ["O", 0.2041, 0.3823, 0.9466], ["O", 0.4504, 0.4434, 0.4794], ["O", 0.1296, 0.1446, 0.7329], ["O", 0.1083, 0.2172, 0.8097], ["Si", 0.3222, 0.7284, 0.7249], ["O", 0.009, 0.0065, 0.8979], ["O", 0.1764, 0.6578, 0.6118], ["O", 0.1543, 0.5998, 0.4611], ["O", 0.4769, 0.8147, 0.894], ["O", 0.8626, 0.8507, 0.968], ["O", 0.714, 0.6493, 0.9128], ["Si", 0.0461, 0.2757, 0.8502], ["O", 0.2165, 0.0196, 0.8674], ["O", 0.7709, 0.6072, 0.5433], ["Zn", 0.5003, 0.6177, 0.782], ["O", 0.9698, 0.4921, 0.4844], ["O", 0.8756, 0.8522, 0.8108], ["O", 0.5034, 0.0739, 0.6737], ["Zn", 0.1258, 0.9571, 0.5107], ["O", 0.4481, 0.677, 0.7289], ["O", 0.8737, 0.8177, 0.687], ["Si", 0.5754, 0.4688, 0.5998], ["O", 0.3843, 0.5964, 0.5357], ["O", 0.1276, 0.4928, 0.5616], ["O", 0.6262, 0.5308, 0.7521], ["O", 0.8184, 0.1089, 0.9263], ["O", 0.6282, 0.631, 0.9867], ["O", 0.6335, 0.9082, 0.9417], ["O", 0.9951, 0.5065, 0.7665], ["O", 0.7506, 0.4209, 0.4752], ["O", 0.5315, 0.5964, 0.6132], ["Zn", 0.1758, 0.376, 0.6069], ["O", 0.0554, 0.7653, 0.78], ["Zn", 0.5302, 0.5564, 0.7009], ["O", 0.6016, 0.6214, 0.4652], ["O", 0.8499, 0.6857, 0.7592], ["O", 0.5343, 0.8037, 0.647], ["O", 0.0382, 0.3578, 0.6411], ["O", 0.0444, 0.2275, 0.959], ["Zn", 0.0683, 0.6589, 0.7368], ["Zn", 0.7603, 0.8027, 0.9248], ["Si", 0.3778, 0.9226, 0.7799], ["Si", 0.0792, 0.6052, 0.5845], ["Zn", 0.7814, 0.1467, 0.7051], ["O", 0.6336, 0.7725, 0.5256], ["Zn", 0.1672, 0.7436, 0.8246], ["O", 0.3862, 0.7902, 0.5728], ["O", 0.9623, 0.5635, 0.6075], ["O", 0.2293, 0.8974, 0.6159], ["O", 0.5776, 0.2897, 0.8953], ["Si", 0.6277, 0.962, 0.7598], ["O", 0.98, 0.3006, 0.7503], ["O", 0.2286, 0.6281, 0.7272], ["Zn", 0.5129, 0.2734, 0.8397], ["O", 0.6351, 0.0916, 0.7407], ["O", 0.9644, 0.7972, 0.6188], ["O", 0.5546, 0.4585, 0.5506], ["O", 0.1863, 0.9063, 0.9369], ["O", 0.39, 0.8254, 0.4719], ["Zn", 0.6701, 0.5303, 0.5062], ["O", 0.2992, 0.8017, 0.6845], ["Si", 0.265, 0.4718, 0.9153], ["O", 0.7579, 0.4683, 0.9603], ["Si", 0.321, 0.9082, 0.5797], ["Si", 0.1063, 0.2551, 0.7603], ["O", 0.6857, 0.5191, 0.8288], ["O", 0.5568, 0.4992, 0.9261], ["O", 0.6422, 0.2492, 0.6903], ["O", 0.3032, 0.4649, 0.6277], ["O", 0.7086, 0.8843, 0.7318], ["Si", 0.9, 0.086, 0.8878], ["O", 0.3445, 0.3767, 0.5458], ["O", 0.3867, 0.183, 0.8483], ["O", 0.0864, 0.6823, 0.9716], ["Zn", 0.6764, 0.6592, 0.856], ["Zn", 0.0393, 0.0613, 0.6948], ["Si", 0.6726, 0.4469, 0.7892], ["O", 0.7282, 0.0873, 0.5356], ["O", 0.6601, 0.6299, 0.675], ["Zn", 0.1331, 0.4947, 0.5052], ["Si", 0.2248, 0.9006, 0.6642], ["O", 0.8699, 0.4792, 0.7047], ["O", 0.1174, 0.81, 0.8755], ["O", 0.7291, 0.8196, 0.8665], ["Zn", 0.2955, 0.1278, 0.7231], ["O", 0.3202, 0.7033, 0.847], ["Zn", 0.1768, 0.7278, 0.9249], ["Si", 0.2574, 0.2745, 0.5337], ["O", 0.865, 0.3709, 0.5412], ["O", 0.4064, 0.9, 0.8265], ["Si", 0.663, 0.0472, 0.4946]]}, "definitions": "The barrier for holes is the channel's valence edge less the insulator's, and that for electrons is the insulator's conduction edge less the channel's. By our own rule, the glass's valence edge passes over one filled level for every 20 anions, which in oxides usually puts it 0.2 to 0.7 eV under the highest, and with nitrogen can put it further. Its conduction edge passes over up to as many empty levels that are spread over fewer than ten atoms.", "run_times": ["r²SCAN and HSE06 on the channel's crystal in our DFT code (8 atoms): 279 s on 16 vCPUs (AMD EPYC).", "melt, quench and vibrations of the glass with PET-MAD, 6 runs (125 atoms): 3,108 to 3,259 s each on 4 vCPUs (AMD EPYC).", "r²SCAN relaxation of the glass in our DFT code, 6 runs (125 atoms): 172 to 608 s each on 16 vCPUs (AMD EPYC, Intel Xeon).", "levels of the glass in our DFT code, once with HSE06 and twice with dielectric-dependent PBE0, 6 runs (125 atoms): 510 to 662 s each on 16 vCPUs (AMD EPYC, Intel Xeon).", "melt and quench of the insulator on the channel with PET-MAD, 10 runs (270 atoms): 657 to 1,672 s each on 16 vCPUs (AMD EPYC, Intel Xeon).", "r²SCAN relaxation of the stack in our DFT code, 10 runs (270 atoms): 278 to 545 s each on 16 vCPUs (AMD EPYC, Intel Xeon)."]}